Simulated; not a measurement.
{"formula": "TiNbPd14", "space_group": "P4/mmm", "property": "optical response and colour of a metal", "method": {"name": "r²SCAN", "program": "dft", "known_error": "In our tests on 21 metals, its reflectance near 633 nm missed the measured one by 4 percentage points in the median, but by 19 to 28 in copper, TiN and AuAl₂, and in an earlier test by 38 in VN."}, "notes": ["The spectrum is that of independent particles, without local fields or spin–orbit coupling. The free electrons' damping isn't calculated, but taken as 0.1 eV. The transitions between bands are smeared by 0.1 eV, and their lifetimes, which would smooth peaks and dips, are left out.", "A reflectance is a flat surface's at normal incidence, and the colour is that of its mirror reflection in daylight. They and ε are means over polarisations. The film is free-standing and has that mean ε, and the sunlight is AM1.5G. The sphere is far smaller than the wavelength, and a value for a range is a mean over photon energy.", "The lowest plasmon is taken as the first energy at which ε₁ rises through zero with an ε₂ under 2, or under 5 if that zero is sharp. The strongest peak of energy loss can lie far higher. Over 8 eV ε₁ often grazes zero, so the plasmon can be many eV wide, and another zero could have counted. Its energy hasn't been tested against measurement."], "values": {"unscreened_plasma_energy_of_free_electrons_eV": 4.16, "least_unscreened_plasma_energy_over_polarisations_eV": 3.41, "polarisation_of_plasmon_and_onset": "across c", "lowest_plasmon_eV": 8.41, "interband_onset_eV": null, "reflectance_percent": {"450 nm": 64, "550 nm": 65, "633 nm": 67, "650 nm": 68}, "permittivity_at_633_nm": {"ε1": -10, "ε2": 35}, "interband_ε2": {"0.5 eV": 72, "0.75 eV": 47, "1 eV": 34, "1.25 eV": 32, "1.5 eV": 53, "2 eV": 34, "3 eV": 18, "5 eV": 5.4}, "plasmonic_quality_−ε1/ε2_at_633_nm": 0.29, "colour_CIELAB": {"L*": 85, "a*": 1, "b*": 2, "C*": 2}, "sunlight_absorbed_by_an_opaque_piece_percent": 34, "daylight_through_a_10_nm_film_percent": 14, "width_of_hyperbolic_range_eV": 0.0, "absorption_of_a_small_sphere_in_water_um2_per_um3": {"400 to 700 nm": 10, "700 to 1350 nm": 3.3}, "mean_interband_ε2_from_800_to_2500_nm": 44}, "structure": {"cell": {"a": 5.541, "c": 7.817}, "sites": [["Ti", "1a", 0, 0, 0], ["Nb", "1c", 0.5, 0.5, 0], ["Pd", "1b", 0, 0, 0.5], ["Pd", "1d", 0.5, 0.5, 0.5], ["Pd", "2e", 0, 0.5, 0.5], ["Pd", "2f", 0, 0.5, 0], ["Pd", "8r", 0.249, 0.249, 0.2423]], "relaxed_in": "r²SCAN", "starting_structure": "a calculated one from the Alexandria database"}, "ground_state": {"method": "r²SCAN", "program": "dft", "energy_above_hull_meV_per_atom": 35, "magnetic_order": "none"}, "notes_on_the_results": {"notes": ["The free electrons' plasma energy is 4.16 eV (4.5 across c and 3.4 along c). The plasmon is given for light polarised across c, where the crystal conducts best. That polarisation's ε₁ first rises through zero at 1.15 eV, but with an ε₂ of 32 that is too damped to count as a plasmon. The lowest zero that is sharp, or has little loss, is the plasmon at 8.41 eV.", "Up to 8 eV, the mean ε₂ of the transitions between bands has a local peak of 53 at 1.6 eV. For light polarised across c, the ε₂ of the transitions between bands is already over 1 at 0.3 eV, the lowest energy that is looked at, so no onset is given. A clear window, in which it stays under 1 just above the plasmon, is looked for only where the plasmon lies under 5 eV.", "The absorption of a small sphere of it in water has no strong, clear peak between 0.5 and 5 eV, but rises to 98 μm² per μm³ by 5 eV. The sphere's plasmon needs ε₁ near −3.5 and a small ε₂.", "From 0.86 eV to 1.15 eV, ε₁ is negative for one polarisation and positive for another. But to count as hyperbolic it has to be larger in size than ε₂ in both, and no such range is 0.05 eV wide. Within that stretch it comes nearest at 1.02 eV, where ε is −7.1 + 34i across c and 8.6 + 39i along c."]}, "run_times": {"this_property": ["r²SCAN single point with independent-particle optics (16 atoms, 256 k-points, 294 bands, k·p interpolation between the k-points): 6.2 min on 4 vCPUs (Intel Xeon)."]}}